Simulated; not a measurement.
{"formula": "Ti6InGa", "space_group": "Pm-3", "property": "a calculation that gave no result", "of": {"calculation": "magnetocrystalline anisotropy", "settings": {"functional": "r2SCAN", "self-consistent": false}}, "method": {"name": "magnetocrystalline anisotropy, for the crystal as relaxed in r²SCAN", "program": "dft"}, "notes": ["The remaining notes are on the crystal's structure and ground state.", "r²SCAN can give a metal moments that are too large, or that the real one lacks, and can choose the wrong order."], "structure": {"cell": {"a": 5.158}, "sites": [["Ti", "6f", 0.2546, 0, 0.5], ["In", "1a", 0, 0, 0], ["Ga", "1b", 0.5, 0.5, 0.5]], "relaxed_in": "r²SCAN", "starting_structure": "a calculated one from the Open Quantum Materials Database"}, "ground_state": {"method": "r²SCAN", "program": "dft", "energy_above_hull_meV_per_atom": 28, "magnetic_order": "antiferromagnetic"}, "notes_on_the_results": {"notes": ["The anisotropy is not settled, since the spins' response to spin–orbit coupling could not be solved."]}, "run_times": {"this_calculation": ["r²SCAN single point with force-theorem magnetic anisotropy, stopped by an error (16 atoms, 175 k-points, spin-polarised): 61 s on 16 vCPUs (AMD EPYC)."]}}